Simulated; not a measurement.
{"formula": "Au2ZnAl", "space_group": "C2/m", "property": "orbital make-up of the electronic states", "method": {"name": "r²SCAN, with Löwdin's projections of the states", "program": "our DFT code", "known_error": "In our tests on 61 crystals, our DFT code and VASP agreed within 0.05 eV on a centre and 1 point on a share nine times in ten, but another choice of orbitals often changes a share by 10 to 60% of itself, and typically moves a centre by 0.1 eV, or by 0.3 for an early metal's d and 0.7 for a metal's p."}, "notes": ["Our DFT code projects the states on free atoms' orbitals, made orthogonal by Löwdin's method, and our own script averages over energy, so counts and shares are approximate.", "A shell's centre is the mean energy of the middle 80% of its filled states, over all its element's atoms, and its marks are the means around their 10% and 90% points. Its count includes its share of the bonds, so a formally empty shell has one too.", "In our tests against measurement (in arXiv:1505.05245 and arXiv:2007.11150), r²SCAN put the d states of Zn and Cd 1.6 to 3.2 eV too high.", "Energies are from the Fermi level, and states are counted down to −12 eV, or −17 for Zn 3d and Al 3p. A shell may have gaps between its marks, so its centre is a mean and needn't be a level. Weight in a distant band can pull a mark far out, and the centre too.", "Densities of states are of both spins, and are converged to about 5%, except beside narrow peaks and in dips. Those at the Fermi level are averaged over about 0.1 eV, so beside a steep edge they take in its tail.", "These states are calculated without spin–orbit coupling, which would split Au 5d."], "caution": "Some of these results are doubtful; see the notes after them.", "values": {"filled_shells": {"Au 5d": {"electrons_per_atom": 9.7, "centre_eV": -5.7, "lower_mark_eV": -7.5, "upper_mark_eV": -4.0}, "Zn 3d": {"electrons_per_atom": 10.0, "centre_eV": -8.2, "lower_mark_eV": -8.6, "upper_mark_eV": -7.0}, "Al 3p": {"electrons_per_atom": 2.7, "centre_eV": -4.8, "lower_mark_eV": -8.9, "upper_mark_eV": -1.0}}, "states_at_the_fermi_level_per_eV_per_atom": 0.22, "mean_states_per_eV_per_atom_in_ranges_from_the_fermi_level": {"−1.5 to 0 eV": 0.24, "−0.3 to 0 eV": 0.23, "0 to 0.3 eV": 0.24, "0 to 1.5 eV": 0.26}, "shares_at_the_fermi_level_percent": {"Al 3p": 26, "Au 5d": 13, "Zn 3d": 1, "the rest": 60}, "states_at_the_fermi_level_per_eV_per_atom_of_its_element": {"Au 5d": 0.058, "Zn 3d": 0.006, "Al 3p": 0.24}}, "structure": {"cell": {"a": 9.149, "b": 6.087, "c": 4.552, "beta": 93.65}, "sites": [["Au", "8j", 0.1391, 0.2439, 0.2288], ["Zn", "4i", 0.3948, 0, 0.2733], ["Al", "4i", 0.116, 0, 0.7305]], "relaxed_in": "r²SCAN", "starting_structure": "a calculated one from the Alexandria database"}, "ground_state": {"method": "r²SCAN", "program": "our DFT code", "energy_above_hull_meV_per_atom": 60, "magnetic_order": "none"}, "notes_on_the_results": {"notes": ["Within 1.5 eV of the Fermi level the density of states, per eV and atom and averaged over about 0.1 eV, is highest (0.35) at the upper end of that range. Within 1.5 eV of the Fermi level it is lowest (0.22) at −0.40 eV.", "The rest of the states lies in shells that aren't named, such as most elements' outer s, or in no orbital, as between the atoms. At the Fermi level it is so large that the named shells are a poor description. Most metals' empty p shells aren't projected on, so their neighbours' counts and shares take in part of that weight.", "The remaining notes are on the crystal's structure and ground state.", "Another structure of this formula, one from Alexandria in space group P4mm, lies 49 meV per atom below the crystal."]}, "run_times": {"this_property": ["Our DFT code, r²SCAN single point with density of states (8 atoms, 392 k-points, 2,535-point k-mesh for the density of states): 36 s on 16 vCPUs (Intel Xeon)."]}}